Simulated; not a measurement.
{"formula": "Ba4Pu3MoO12", "space_group": "Im-3m", "property": "refractive index and optical absorption", "method": {"name": "r²SCAN by independent particles, moved to HSE06's gap, without excitons, local fields, phonons or spin–orbit coupling", "program": "dft", "known_error": "We have no test on magnets, and in our tests on 54 other crystals with direct gaps over 1.2 eV, it missed the refractive index measured below the gap by 3% on average."}, "notes": ["Spin–orbit coupling, which is left out, splits a partly filled f shell, and may change the gap and this spectrum markedly.", "The onsets share the error of HSE06's gap. We have no test on such magnets, and in our tests on four magnetic dioxides of actinides HSE06 missed the measured gap by 0.3 eV on average.", "The remaining notes are on the crystal's structure and ground state.", "A partly filled 5f shell has several states in r²SCAN, and a calculation can end in one that is up to 0.1 eV per atom above the lowest, with another gap and another ranking of the magnetic orders.", "r²SCAN puts the filled 5f levels of plutonium too high and the empty ones too low, so the real gap may be much wider than r²SCAN's, as it was by 1.5 to 2 eV in our tests of three dioxides.", "r²SCAN can choose the wrong magnetic order, or give one to a crystal that really has none."], "caution": "Some of these results are doubtful; see the notes after them.", "values": {"refractive_index_at_long_wavelengths": 2.38, "electronic_permittivity": 5.64, "refractive_index_at_589_nm": 1.91, "abbe_number": null, "onset_of_direct_absorption_at_1_per_μm_eV": 1.67, "onset_above_band_gap_eV": 0.22, "onset_of_direct_absorption_at_10_per_μm_eV": 1.9, "direct_absorption_at_589_nm_per_μm": 17, "efficiency_of_an_ideal_solar_cell_0.5_μm_thick_by_direct_absorption_percent": 24.6}, "structure": {"cell": {"a": 8.638}, "sites": [["Ba", "8c", 0.25, 0.25, 0.25], ["Pu", "6b", 0, 0.5, 0.5], ["Mo", "2a", 0, 0, 0], ["O", "12d", 0.25, 0, 0.5], ["O", "12e", 0.2379, 0, 0]], "relaxed_in": "r²SCAN", "starting_structure": "a calculated one from the Alexandria database"}, "ground_state": {"method": "r²SCAN", "program": "dft", "energy_above_hull_meV_per_atom": 66, "magnetic_order": "ferrimagnetic"}, "notes_on_the_results": {"notes": ["Every transition is moved up by 1.25 eV, which makes the least direct gap 1.67 eV, as in HSE06. The band gap in HSE06 is 1.46 eV, and without phonons nothing is absorbed between the two. The calculated cell is nearly 4 copies of a smaller one, whose bands it folds together, so the least direct gap here may be an indirect gap of that smaller cell.", "The transition across r²SCAN's least direct gap, at H in this cell's folded zone, is weak: its Kane energy 2|p|²/m is 0.22 eV, as a mean over polarisations. That is summed over the 2 transitions within about 0.03 eV of the lowest. No transition at that point up to 3.0 eV higher has a mean Kane energy of 1 eV.", "Some polarisation reaches 1 per μm at 1.67 eV, and at 1.83 eV all of them do, a spread of 0.16 eV.", "Up to 9 eV, the mean ε₂, smoothed by 0.1 eV, has peaks of 5.0 at 2.0 eV, 2.6 at 3.0 eV, 0.95 at 3.8 eV and 4.7 at 6.5 eV.", "Light of 589 nm lies above the direct gap, so the index there is the real part of a complex one, which we haven't tested and which can change fast with the wavelength. The mean index doesn't rise from 656 nm to 486, where it is 3.06 and 2.38, so it has no Abbe number.", "Sunlight (AM1.5G) offers 30.5 mA/cm² above the band gap of 1.46 eV, of which a film 500 nm thick on a mirror, with no reflection at its front, absorbs 23.1 by direct transitions. With only the radiative loss of a perfect absorber with that gap, a film's efficiency would be 24.6%. That is as uncertain as the absorption near the edge.", "The shift exceeds the gap that it corrects, so the strength of the absorption near the edge is uncertain. Where that absorption is strong, the index is uncertain too, even at long wavelengths. In a magnet one shift for all transitions is crude, and those within an ion's own shell, which colour many such crystals, are missing. Its magnetic order, with its orbitals, has less symmetry than the given structure, and so adds to any difference between polarisations. Domains, or warmth, would average that part out. With Pu, spin–orbit coupling could lower the edge by anything from almost nothing to about 1.2 eV, and no value from this spectrum is corrected for that. If p, d or f levels of Pu form a band edge, spin–orbit coupling mixes them, which can brighten a weak or forbidden transition, though not one that parity forbids, and can shrink the spread between polarisations. r²SCAN misplaces the f levels of Pu, so the transitions from or to them are unreliable.", "The order of its spins splits polarisations that the given structure makes alike, so the spread of the onsets is unsure, and the birefringence may owe something to that order.", "HSE06 can hold up moments and open a false gap in a compound of a 4d or 5d metal that is really a metal, as many ruthenates and molybdates are.", "The remaining notes are on the crystal's structure and ground state.", "The ground state's moments on plutonium are the spins alone, without the orbital moments that spin–orbit coupling brings. The real moments on plutonium, and their order, may be quite different, or they may vanish.", "In its magnetic order, a distortion strains the crystal by up to 0.6% and shifts atoms by up to 0.04 Å, which is averaged out in the structure that is given."]}, "run_times": {"this_property": ["HSE06 single point with band energies, 2 runs (20 atoms, 3×3×3 k-mesh, bands at 7 k-points, spin-polarised): 5.5 to 7.0 min each on 16 vCPUs (Intel Xeon).", "PBEsol+U single point, 2 runs (20 atoms, 2×2×2 k-mesh, spin-polarised): 16 to 24 s each on 4 vCPUs (Intel Xeon).", "PBEsol+U search for the lowest filling of the orbitals (20 atoms, 2×2×2 k-mesh, spin-polarised, light settings): 75 s on 4 vCPUs (Intel Xeon).", "r²SCAN single point with independent-particle optics, 2 runs (20 atoms, 5×5×5 k-mesh, spin-polarised): 72 s (1 k-point for the optics, 85 empty bands) and 11 min (127 empty bands, k·p interpolation between the k-points) on 16 vCPUs (Intel Xeon).", "Together these used 6.8 vCPU-hours."]}}